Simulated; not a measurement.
{"formula": "LaAgCdF6", "space_group": "P4_2nm", "property": "effective masses", "method": {"name": "r²SCAN without spin–orbit coupling or phonons, as the bare bands' conductivity masses, averaged over each edge's carriers at 300 K", "program": "The DFT code and BoltzTraP2 26.3.1", "known_error": "We have no test on bands as narrow as its holes', whose masses depend strongly on the functional, and whose real carriers often hop as small polarons, while in our tests the electrons' masses of 12 semiconductors were 8% off HSE06's."}, "notes": ["A carrier's mass is the harmonic mean over directions.", "The distance to the next band is the least at one k-point, among the states within 0.1 eV of the edge.", "Spin–orbit coupling splits a degenerate valence top, and can make the holes' density-of-states mass lighter.", "Values are capped at 50 mₑ. A heavier mass is only rough, and the interpolation's noise can make it far too light.", "The remaining notes are on the crystal's structure and ground state.", "r²SCAN puts Cu's and Ag's filled d levels too high, so such a compound's gap is typically 1 to 2 eV too narrow, and can close."], "values": {"electron_mass_mₑ": 0.58, "electron_masses_by_direction_mₑ": {"in the ab plane": 0.59, "along c": 0.56}, "electron_density_of_states_mass_mₑ": 0.58, "effective_density_of_conduction_states_at_300_K_per_cm3": 1.1e+19, "conduction_bottom_at": "Γ", "distance_to_the_next_conduction_band_eV": 1.05, "hole_mass_mₑ": 8.2, "hole_masses_by_direction_mₑ": {"in the ab plane": 5.5, "along c": "over 50"}, "hole_density_of_states_mass_mₑ": 25, "effective_density_of_valence_states_at_300_K_per_cm3": 3.1e+21, "valence_top_at": "X", "distance_to_the_next_valence_band_eV": 0.0}, "structure": {"cell": {"a": 5.346, "c": 11.087}, "sites": [["Ag", "2a", 0, 0, 0], ["La", "2a", 0, 0, 0.3318], ["Cd", "2a", 0, 0, 0.6644], ["F", "4c", 0.1839, 0.1839, 0.504], ["F", "4c", 0.1931, 0.1931, 0.8175], ["F", "4c", 0.2082, 0.2082, 0.1764]], "relaxed_in": "r²SCAN", "starting_structure": "a calculated one from the Alexandria database"}, "ground_state": {"method": "r²SCAN", "program": "dft", "energy_above_hull_meV_per_atom": 136, "magnetic_order": "none"}, "notes_on_the_results": {"notes": ["Holes, whose edge lies at X: 5.45 mₑ in the ab plane and over 1100 along c, with a harmonic mean of 8.16. Their density-of-states mass, with all bands and valleys, is 24.9 mₑ. Two bands meet at the edge, to within 5 meV."]}, "run_times": {"this_property": ["r²SCAN single point with band energies, 2 runs (18 atoms, 32 k-points): 6 s (bands at 1 k-point) and 10 s (bands at 30 k-points) on 4 vCPUs (AMD EPYC).", "r²SCAN single point with band energies, 4 runs (18 atoms, 32 k-points): from 17 s (bands at 170 k-points) to 41 s (bands at 160 k-points) on 16 vCPUs, summing to 1.8 min.", "BoltzTraP2, band interpolation and Boltzmann transport (18 atoms, 5 bands, 320 irreducible k-points): 4 s on 4 vCPUs (AMD EPYC).", "Together these used 31 vCPU-minutes."]}}